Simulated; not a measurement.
{"formula": "CaCu2Si2", "space_group": "I4/mmm", "property": "shifts of the vibrations at Γ with pressure", "method": {"name": "harmonic modes at Γ, from force constants by perturbation theory in r²SCAN, in cells with 2% less and more volume, with the shape and atoms relaxed", "program": "The DFT code, with our own scripts for the modes and their slopes", "known_error": "In our only test on a metal, Sb, the slope was nearly twice the measured one, while in 14 insulators without moments, half of 62 measured slopes, all under 10 cm⁻¹ per GPa, were met within 0.4."}, "notes": ["A Grüneisen parameter is −d ln ν/d ln V, and a slope is that times the frequency over the bulk modulus, both at zero pressure and 0 K.", "In our tests, two codes' Grüneisen parameters differed by up to 0.15 for lines above 170 cm⁻¹, and mostly by up to 0.4 for those from 90 to 150, and none under 90 was compared. For a line near 90 cm⁻¹ that pressure softens fast, they were −5.9 and −4.4.", "In our tests on 20 non-magnetic metals in r²SCAN, 1.5 times the k-points along each axis changed the highest line's Grüneisen parameter by 3% or less in 18, and by 10 and 14% in the other two.", "The k-points can move a metal's low modes far: in our tests a denser mesh raised one by half in one metal, and made a large imaginary one real in another."], "caution": "Some of these results are doubtful; see the notes after them.", "structure": {"cell": {"a": 4.035, "c": 9.855}, "sites": [["Ca", "2a", 0, 0, 0], ["Cu", "4d", 0, 0.5, 0.25], ["Si", "4e", 0, 0, 0.3798]], "relaxed_in": "r²SCAN", "starting_structure": "a measured one from the Crystallography Open Database"}, "values": {"highest_mode_slope_cm-1_per_GPa": 8.0, "highest_mode_gruneisen_parameter": 1.98, "least_gruneisen_parameter_of_modes_from_50_cm-1": 1.48, "modes": [{"frequency_cm-1": 109, "symmetry": "Eg", "allowed_in": "Raman", "gruneisen_parameter": 2.1, "slope_cm-1_per_GPa": 2.3, "kinetic_energy_and_motion": "Cu 87%"}, {"frequency_cm-1": 154, "symmetry": "B1g", "allowed_in": "Raman", "gruneisen_parameter": 1.8, "slope_cm-1_per_GPa": 2.8, "kinetic_energy_and_motion": "Cu 100%"}, {"frequency_cm-1": 192, "symmetry": "Eu", "allowed_in": "infrared", "gruneisen_parameter": 1.86, "slope_cm-1_per_GPa": 3.5, "kinetic_energy_and_motion": "Ca 68%, Cu 30%"}, {"frequency_cm-1": 195, "symmetry": "A2u", "allowed_in": "infrared", "gruneisen_parameter": 1.79, "slope_cm-1_per_GPa": 3.5, "kinetic_energy_and_motion": "Ca 82%"}, {"frequency_cm-1": 281, "symmetry": "A2u", "allowed_in": "infrared", "gruneisen_parameter": 1.6, "slope_cm-1_per_GPa": 4.5, "kinetic_energy_and_motion": "Si 71%, Cu 29%; stretches Cu–Si"}, {"frequency_cm-1": 301, "symmetry": "Eu", "allowed_in": "infrared", "gruneisen_parameter": 1.79, "slope_cm-1_per_GPa": 5.4, "kinetic_energy_and_motion": "Si 73%; stretches Cu–Si"}, {"frequency_cm-1": 313, "symmetry": "Eg", "allowed_in": "Raman", "gruneisen_parameter": 1.48, "slope_cm-1_per_GPa": 4.6, "kinetic_energy_and_motion": "Si 87%; stretches Cu–Si"}, {"frequency_cm-1": 402, "symmetry": "A1g", "allowed_in": "Raman", "gruneisen_parameter": 1.98, "slope_cm-1_per_GPa": 8.0, "kinetic_energy_and_motion": "Si 100%; stretches Si–Si and Cu–Si"}], "bulk_modulus_GPa": 100, "percent_change_of_axes_for_1_percent_of_volume": {"a": 0.37, "c": 0.27}}, "measured": ["Measured: bulk modulus 93 GPa."], "ground_state": {"method": "r²SCAN", "program": "dft", "energy_above_hull_meV_per_atom": 0, "magnetic_order": "none"}, "notes_on_the_results": {"notes": ["If it's really a metal, free electrons largely hide the infrared lines.", "A separate calculation of its harmonic spectrum, by frozen waves, found no imaginary mode at its own wavevectors."]}, "run_times": {"this_property": ["r²SCAN relaxation in a fixed cell, 5 runs (5 atoms, 1,125 k-points): from 10 s (1 step) to 17 s (3 steps) on 4 vCPUs (AMD EPYC), summing to 65 s.", "r²SCAN DFPT Γ-point phonons with their ground state, 3 runs (5 atoms, 1,125 k-points): 1.8 to 2.1 min each on 16 vCPUs (AMD EPYC), summing to 5.9 min.", "Together these used 99 vCPU-minutes."]}}